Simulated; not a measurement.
{"formula": "TlAuCl2", "space_group": "R-3m", "property": "refractive index and optical absorption", "method": {"name": "r²SCAN+rVV10 by independent particles, moved to HSE06's gap, without excitons, local fields, phonons or spin–orbit coupling", "program": "dft", "known_error": "In our tests on 54 crystals with direct gaps over 1.2 eV, it missed the refractive index measured below the gap by 3% on average, while Abbe numbers were about a quarter too high, and absorption near the edge was often only half the measured."}, "notes": ["If p, d or f levels of Tl and Au form a band edge, spin–orbit coupling mixes them, which can brighten a weak or forbidden transition, though not one that parity forbids.", "The onsets share the error of HSE06's gap. In our tests on ten halides of Tl or Pb, HSE06 without spin–orbit coupling missed the measured gap by 0.3 eV on average, either way.", "In our tests on five halides of Tl or Pb, HSE06's gap with the coupling was 0.4 to 1.0 eV narrower than the measured one.", "Coordinates of k are in the reciprocal axes of the conventional cell.", "The remaining notes are on the crystal's structure and ground state.", "In our tests on compounds of Rh, Ir, Pd, Pt or Au with oxygen or a halogen, the gap in r²SCAN+rVV10 was typically 30 to 50% narrower than HSE06's, which may itself be too wide.", "With spin–orbit coupling a gap in r²SCAN+rVV10 is usually too narrow, so it needn't be nearer the real one than the gap without."], "caution": "Some of these results are doubtful; see the notes after them.", "values": {"refractive_index_at_long_wavelengths": 2.03, "electronic_permittivity": 4.1, "refractive_index_at_589_nm": 2.11, "refractive_index_at_589_nm_by_polarisation": {"across c": 2.01, "along c": 2.29}, "birefringence_at_long_wavelengths": 0.264, "birefringence_at_589_nm": 0.282, "abbe_number": 17, "onset_of_direct_absorption_at_1_per_μm_eV": 3.84, "onset_above_band_gap_eV": 0.56, "onset_of_direct_absorption_at_10_per_μm_eV": 3.94, "direct_absorption_at_589_nm_per_μm": 0, "efficiency_of_an_ideal_solar_cell_0.5_μm_thick_by_direct_absorption_percent": 0.1}, "structure": {"cell": {"a": 4.123, "c": 25.678}, "sites": [["Tl", "3a", 0, 0, 0], ["Au", "3b", 0, 0, 0.5], ["Cl", "6c", 0, 0, 0.4115]], "relaxed_in": "r²SCAN+rVV10", "starting_structure": "a calculated one from the Alexandria database"}, "ground_state": {"method": "r²SCAN+rVV10", "program": "dft", "energy_above_hull_meV_per_atom": 168, "magnetic_order": "none"}, "notes_on_the_results": {"notes": ["Every transition is moved up by 0.84 eV, which makes the least direct gap 3.84 eV, as in HSE06. The band gap in HSE06 is 3.28 eV, and without phonons nothing is absorbed between the two.", "The transition across r²SCAN+rVV10's least direct gap, at the zone-boundary point k = (0.5, 0, 0.5), is forbidden or nearly so: its Kane energy 2|p|²/m is under 0.01 eV. The first transition at that point whose mean Kane energy is 1 eV or more lies 0.72 eV higher. But absorption is strong just above that gap, so the transition across the least direct gap doesn't describe the edge.", "The polarisations' onsets lie close together: their spread, from where one reaches 1 per μm to where all do, is 0.01 eV.", "Up to 11 eV, the mean ε₂, smoothed by 0.1 eV, has peaks of 3.0 at 4.3 eV and 6.9 at 6.5 eV.", "Spin–orbit coupling, which is left out, narrows the least direct gap by 0.39 eV, and may move the onsets by as much. A solar cell's efficiency could be far from this one.", "The remaining notes are on the crystal's structure and ground state.", "The crystal's relaxation moved far from the starting structure."]}, "run_times": {"this_property": ["HSE06 single point with band energies (4 atoms, 100 k-points, bands at 3 k-points): 12 s on 16 vCPUs (AMD EPYC).", "r²SCAN+rVV10 single point with independent-particle optics (4 atoms, 196 k-points, 46 bands, k·p interpolation between the k-points): 14 s on 4 vCPUs (Intel Xeon).", "r²SCAN+rVV10 single point with independent-particle optics (4 atoms, 196 k-points, 1 k-point for the optics, 10 empty bands): 13 s on 4 vCPUs (Intel Xeon).", "Together these used 5.0 vCPU-minutes."]}}